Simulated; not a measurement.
{"formula": "SrNp4O12", "space_group": "C2/m", "property": "magnetic ground state among collinear orders", "method": {"name": "r²SCAN", "program": "dft", "known_error": "On compounds of Ce, Yb and the actinides in our tests, it told rightly whether a magnet has a net moment or is an antiferromagnet in 29 of 41, and gave moments to 30 of 43 that have no magnetic order."}, "notes": ["The moments are spins alone, and a site's is that within a sphere whose radius is about 0.4 of its atom's shortest bond.", "A label such as Np3 counts that element's sites, in the structure's order.", "The values with spin–orbit coupling rest on a further run, with no atom moved and the spins started along c. All the others leave it out. A small change in an actinide's spin doesn't show that the coupling matters little.", "The polarisation is averaged over about 0.1 eV.", "A partly filled 5f shell has several states in r²SCAN, and a calculation can end in one that is up to 0.1 eV per atom above the lowest, with another gap and another ranking of the magnetic orders. An order of the 5f electrons can distort a crystal far more here than it really does: in our tests it strained a cubic one by 3.5%.", "The moments on neptunium are the spins alone, without the orbital moment, which opposes the spin and is usually as large or larger. The real moments on neptunium, and their order, may be quite different, or they may vanish.", "r²SCAN can give a metal moments that are too large, or that the real one lacks, and can choose the wrong order."], "caution": "Some of these results are doubtful; see the notes after them.", "values": {"magnetic_order": "ferrimagnetic", "kind_of_order_is_decided_in_this_method": false, "net_moment_μB_per_formula_unit": 4.0, "magnetisation_T": 0.16, "site_moments_μB": {"Np3": 1.38, "Np2": 1.6, "Np1": -0.93, "O1": -0.09, "O2": -0.07, "O4": -0.07}, "spin_polarisation_at_fermi_level_percent": 100, "whole_band_gap_of_the_insulating_spin_eV": 1.89, "with_spin_orbit": {"sizes_of_spin_moments_μB": {"Np": {"from": 0.87, "to": 1.48}}, "net_spin_moment_μB_per_formula_unit": 3.62}, "without_it_on_the_same_k_points": {"sizes_of_spin_moments_μB": {"Np": {"from": 0.93, "to": 1.6}}, "net_spin_moment_μB_per_formula_unit": 4.0}, "list_of_orders_from_another_structure_or_filling": [{"order": "the ground state's order (spins opposed in half of the Np–Np pairs at 4.13 Å and half at 4.16 Å)", "energy_meV_per_magnetic_atom": -7.5}, {"order": "spins opposed in half of the Np–Np pairs at 4.13 Å and 3/4 at 4.16 Å", "energy_meV_per_magnetic_atom": -5.7}, {"order": "spins opposed in all of the Np–Np pairs at 4.13 Å and half at 4.16 Å", "energy_meV_per_magnetic_atom": -2.7}, {"order": "spins opposed in none of the Np–Np pairs at 4.13 Å and half at 4.16 Å", "energy_meV_per_magnetic_atom": -1.5}, {"order": "parallel spins", "energy_meV_per_magnetic_atom": 0}, {"order": "spins opposed in all of the Np–Np pairs at 4.13 Å and all at 4.16 Å", "energy_meV_per_magnetic_atom": 63}]}, "structure": {"cell": {"a": 8.314, "b": 11.807, "c": 7.118, "beta": 122.9}, "sites": [["Sr", "2a", 0, 0, 0], ["Np", "2c", 0, 0, 0.5], ["Np", "2d", 0, 0.5, 0.5], ["Np", "4e", 0.25, 0.25, 0], ["O", "4g", 0, 0.2701, 0], ["O", "4i", 0.296, 0, 0.5447], ["O", "8j", 0.0738, 0.1139, 0.7348], ["O", "8j", 0.1849, 0.375, 0.7897]], "relaxed_in": "r²SCAN", "starting_structure": "a calculated one from the Alexandria database"}, "ground_state": {"method": "r²SCAN", "program": "dft", "energy_above_hull_meV_per_atom": 64}, "notes_on_the_results": {"notes": ["By their coarse meshes of k-points, the list's energies can be several meV off.", "The runs in the list of orders had another structure, spin state or filling of the orbitals than the ground state, so their energies don't measure the coupling of its spins.", "The crystal's relaxation began in space group I4/mmm with 17 atoms in the primitive cell, and didn't keep that symmetry.", "The magnetic order is undecided, since the lowest states are too close to rank with confidence. One of them has a net moment of 6.0 μB per formula unit, and the values are for another. Spins are opposed in all of the Np1–Np2 pairs at 4.16 Å and in none of the Np3–Np3 pairs at 4.16 Å. The pairs that O bridges at over 140° are Np–O–Np at 4.16 Å (165 to 167°) and 4.20 Å (160°), half opposed.", "This is the lowest state found from nine collinear starts. The list's distances and energies, per Np, are from rougher runs with fewer k-points, on the structure to which parallel spins first relaxed. With the two compared states relaxed and with the full k-points, this state lies 2.8 meV per Np below parallel spins. The list leaves out further states, from +0.9 up.", "Parallel spins gain 184 meV per Np by a distortion that changes the crystal's symmetry, to which an opposed order led, and the comparison allows for that. Much of that gain may come from another filling of the f orbitals, and not from the atoms' moves.", "It is a half-metal, with its gap in the minority spin. r²SCAN puts the filled 5f levels of neptunium too high and the empty ones too low, which can close a gap, and then makes its magnetic order and spin polarisation unreliable. Such salts are usually insulators, so the real crystal may well have a gap.", "Spin–orbit coupling takes the ground state's density of states at the Fermi level from 0.09 to 0.11 per eV per atom."]}}